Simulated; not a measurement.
{"formula": "Ti12InSn3", "space_group": "Pmmm", "property": "plasma frequency and Fermi velocity", "method": {"name": "r²SCAN", "program": "The DFT code and BoltzTraP2 26.3.1", "known_error": "In our tests on 28 metals, its plasma frequencies missed the measured ones by 13% in the median and were mostly too high, most of all in the magnets Fe and FeSn, at 1.7 and 2.6 times the measured."}, "notes": ["BoltzTraP2 interpolated the bands from 855 irreducible k-points. The sums over the Fermi surface are at 300 K, without spin–orbit coupling. The plasma frequency is Drude's, unscreened. All electrons are taken to have one mean free path λ, which isn't calculated. Correlations that make electrons heavier are left out.", "These are the figures of the magnetic order that is given, and can change much with that order.", "The remaining notes are on the crystal's structure and ground state.", "r²SCAN can give a metal moments that are too large, or that the real one lacks, and can choose the wrong order."], "structure": {"cell": {"a": 5.273, "b": 5.274, "c": 10.546}, "sites": [["Ti", "2i", 0.2502, 0, 0], ["Ti", "2j", 0.25, 0, 0.5], ["Ti", "2r", 0, 0.5, 0.1253], ["Ti", "2r", 0, 0.5, 0.3751], ["Ti", "4v", 0.5, 0.2499, 0.2499], ["In", "1f", 0.5, 0.5, 0], ["Sn", "1h", 0.5, 0.5, 0.5], ["Sn", "2q", 0, 0, 0.2503]], "relaxed_in": "r²SCAN", "starting_structure": "a calculated one from the Alexandria database"}, "values": {"plasma_frequency_eV": 2.36, "rms_fermi_velocity_1e5_m_per_s": 2.62, "resistivity_times_mean_free_path_1e-16_ohm_m2": 24.3, "lowest_plasma_frequency_eV": 2.32, "highest_plasma_frequency_eV": 2.39, "resistivity_times_mean_free_path_along_best_axis_1e-16_ohm_m2": 23.3, "resistivity_times_mean_free_path_along_worst_axis_1e-16_ohm_m2": 25.6, "spin_polarisation_of_current_percent": 37}, "ground_state": {"method": "r²SCAN", "program": "dft", "energy_above_hull_meV_per_atom": 3, "magnetic_order": "ferromagnetic"}, "notes_on_the_results": {"notes": ["The plasma frequency is 2.39 eV along a, 2.36 along b and 2.32 along c, with a root mean square of 2.36.", "The resistivity times λ is 23.3 × 10⁻¹⁶ Ω m² along a, 24.0 along b and 25.6 along c, with a harmonic mean of 24.3.", "The mean plasma frequency is 1.95 eV for the majority spin and 1.32 eV for the minority spin, which add in squares. In these sums the two spins have 0.36 and 0.21 states per eV and atom, with root-mean-square velocities of 2.74 and 2.41 × 10⁵ m/s. With one relaxation time, the current's spin polarisation is 37%, in favour of the majority spin."]}, "run_times": {"this_property": ["r²SCAN single point with band energies, 8 runs (16 atoms, 384 k-points, spin-polarised): from 82 s (bands at 60 k-points) to 2.5 min (bands at 320 k-points) on 16 vCPUs (AMD EPYC), summing to 15 min.", "BoltzTraP2, band interpolation and Boltzmann transport, 4 runs (16 atoms): from 6 s (27 bands, 132 irreducible k-points) to 11 s (27 bands, 855 irreducible k-points) on 4 vCPUs (AMD EPYC), summing to 32 s.", "Together these used 4.1 vCPU-hours."]}}